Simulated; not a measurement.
{"formula": "ZnGeO3", "space_group": "Pnma", "property": "elastic stiffness", "method": {"name": "r²SCAN, from the stresses under strains of about 1% with the atoms relaxed, at 0 K", "program": "dft", "known_error": "In our tests of r²SCAN on semiconductors and insulators without moments, the bulk modulus was typically 6% from the measured one (167 crystals), and the shear modulus 4%, mostly too high (57)."}, "notes": ["The constants are the independent ones, in Voigt's notation, with x along a and y in the plane of a and b.", "The first three moduli are a polycrystal's, as Hill's means of Reuss's and Voigt's bounds, and they give the sound speeds and the Debye temperature. The hydrostatic bulk modulus is a single crystal's, in the limit of zero pressure. The minimum conductivity is Cahill's estimate of what vibrations alone would carry in the same solid fully disordered, at high temperature, and isn't the crystal's.", "An elastically stable crystal can still have unstable vibrations.", "The remaining notes are on the crystal's structure and ground state.", "The gap in r²SCAN is typically 20 to 30% too narrow, by our tests."], "values": {"bulk_modulus_GPa": 233, "shear_modulus_GPa": 117, "young_modulus_GPa": 302, "poisson_ratio": 0.28, "elastically_stable": true, "elastic_constants_GPa": {"C11": 433, "C12": 153, "C13": 162, "C22": 372, "C23": 135, "C33": 396, "C44": 125, "C55": 106, "C66": 108}, "density_g_per_cm3": 6.67, "hydrostatic_bulk_modulus_GPa": 232, "bulk_modulus_bounds_GPa": [232, 233], "shear_modulus_bounds_GPa": [117, 118], "universal_anisotropy_index": 0.04, "bulk_over_shear_modulus": 1.98, "young_moduli_along_x_y_z_GPa": [336, 300, 317], "linear_compressibilities_along_x_y_z_per_TPa": [1.16, 1.67, 1.48], "longitudinal_sound_speed_km_per_s": 7.64, "transverse_sound_speed_km_per_s": 4.2, "mean_sound_speed_km_per_s": 4.68, "debye_temperature_K": 663, "minimum_lattice_thermal_conductivity_W_per_m_K": 2.0}, "structure": {"cell": {"a": 5.073, "b": 7.314, "c": 4.992}, "sites": [["Zn", "4c", 0.0393, 0.25, 0.4951], ["Ge", "4a", 0, 0, 0], ["O", "4c", 0.4419, 0.25, 0.6142], ["O", "8d", 0.191, 0.5608, 0.6849]], "relaxed_in": "r²SCAN", "starting_structure": "a calculated one from the Materials Cloud three-dimensional crystals database, as copied in the data set Massive Atomic Diversity"}, "ground_state": {"method": "r²SCAN", "program": "dft", "energy_above_hull_meV_per_atom": 100, "magnetic_order": "none"}, "notes_on_the_results": {"notes": ["The remaining notes are on the crystal's structure and ground state.", "Another structure of this formula, one from the Materials Project in space group R-3, lies 84 meV per atom below the crystal."]}, "run_times": {"this_property": ["r²SCAN relaxation in a fixed cell for the elastic constants, 5 runs (20 atoms, 96 k-points, 4 steps): 19 to 68 s each on 4 vCPUs, summing to 3.0 min.", "r²SCAN relaxation in a fixed cell for the elastic constants, 2 runs (20 atoms, 96 k-points): 9 s (4 steps) and 9 s (2 steps) on 16 vCPUs.", "Together these used 17 vCPU-minutes."]}}